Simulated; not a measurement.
{"property": "charge levels of a point defect", "host": "germanium", "formula": "Ge", "space_group": "Fd-3m", "defect": "Te on a site of Ge", "symbol": "Te_Ge", "method": "The defects' values and the gaps are calculated by DFT, and not measured. The main ones are the hybrid HSE06's, with r²SCAN's beside them where those were obtained. The program is the DFT code, a plane-wave PAW code, at 420 eV, with one mean-value k-point in each supercell. In every functional the cell is held at r²SCAN's lattice, and the host's sites and the distances between them are r²SCAN's. At each charge r²SCAN relaxed many starts in the small cell (sites, bonds made or broken, spins and random moves), and the best of those in the main cell. HSE06 then relaxed the best few at the charges that might be stable, with further starts where a carrier might settle on one atom. In the main cell the lowest states' energies add r²SCAN's change from that k-point to a 2×2×2 mesh. Charged cells have Kumagai and Oba's correction (Phys. Rev. B 89, 195205), by our own code, with the static permittivity. Band edges are the perfect crystal's in the same functional, a hybrid's from a coarse mesh plus r²SCAN's change to a fine one, and they aren't shifted to the measured gap. As a check of the size, r²SCAN's lowest structures were relaxed again in the large cell. There is no spin–orbit coupling, dispersion term or vibrational energy. Each run's spin is collinear and fixed. Open shells with no net spin were tried only on dangling bonds in a covalent crystal, or where some moments had turned over by themselves. Holes on separate anions were mostly tried only with parallel spins, so their net spin is undecided.", "known_error": "Against 60 measured levels of pairs, most of them in Si and none a deep one in an oxide, this method's HSE06 missed by 0.09 eV on average and by at most 0.42, so close levels or spins may be in the wrong order, and 14 of the 60 came out metastable or at or beyond a band's edge. Against 18 measured binding energies HSE06 missed by 0.21 eV on average and by at most 0.74, nearly always binding too strongly. Other functionals' values weren't checked against measurements. Levels in wide-gap oxides and nitrides are probably less sure, since they move with the share of exact exchange. The large cell moved about 95% of r²SCAN's levels and bindings by 0.09 eV or less, though it tends to move a layered host's further. Searching 61 defects again, with three times the random moves, found a lower state in HSE06 for 5 of them, by 0.2 to 0.5 eV, and at 7 of 183 stable charges.", "definitions": "Each charge has the lowest sites, shape and spin that were found for it, so a level may join states on unlike sites. Levels are thermodynamic. Stable charges, structures and unlabelled values are HSE06's. A level at or just beyond an edge is of a localised state, and may lie inside the real gap, above all where HSE06's is too narrow. Another functional's values are for the same charges, from its own valence band, and may lie outside its own gap. They're left out where no such state was obtained in it, or its lowest isn't counted. A state isn't counted if a carrier has over 30% of its weight spread on the far half of the atoms, so shallow, hydrogen-like levels are missing, and such a donor or acceptor shows as charged across the gap. Nor is one in which the host breaks down at an extreme charge, by joining its anions with more holes than the parts bring or by further atoms leaving their sites, though most that have a milder charge's shape do count, as do most pairs with v_O at +2. Such states weren't searched in full. A state's energy is its cell's less the perfect cell's, with its electrons exchanged at the valence band's top and no reservoir for its atoms. Its nearest atoms are in Å from its middle. An atom's moment is the spin in its share of the cell, which can be a neighbour's dangling bond's. A small v is a vacancy.", "notes_with_values_in_HSE06_unless_they_name_another_method": ["Some of these results are doubtful; see the notes after them."], "band_gap_eV": {"HSE06": 0.75, "r2SCAN": 0.35}, "stable_charges_in_HSE06": [2], "charge_transition_levels": [], "states": [{"method": "HSE06, with r²SCAN's change to the finer mesh in its energy", "charge": 2, "stable_for_fermi_levels_eV": [0.0, 0.75], "net_spin_μB": 0, "structure": "One Te lies on a 4-fold site of Ge, with 4 Ge at 2.71 Å.", "energy_eV": {"HSE06": -2687.499}, "of_which_Kumagai_Oba_correction_eV": 0.349, "nearest_atoms": ["Te 0.00 0.00 0.00", "Ge -1.56 -1.56 1.56", "Ge 1.57 1.57 1.55", "Ge 1.57 -1.55 -1.57", "Ge -1.55 1.57 -1.57"]}], "search": {"charges_tried": [0, 1, 2, 3, 4], "r2SCAN_relaxations_in_the_small_cell": 187, "r2SCAN_relaxations_in_the_main_cell": 5, "HSE06_relaxations": 2}, "host_crystal": {"lattice": "relaxed in r²SCAN", "primitive_cell_Å": ["0.0000 2.8377 -2.8377", "-2.8373 -2.8377 0.0000", "0.0000 2.8377 2.8377"], "atoms_Å": ["Ge -2.1280 0.7094 -2.1283", "Ge -0.7093 2.1283 2.1283"], "static_permittivity_in_r2SCAN_xx_yy_zz": [17.6, 17.6, 17.6], "supercells": {"small": {"atoms": 64, "nearest_image_Å": 11.3}, "main": {"atoms": 216, "nearest_image_Å": 17.0, "matrix": [[3, 6, 3], [3, 0, 3], [3, 0, -3]], "k_point": [0.23, -0.23, -0.25]}, "large": {"atoms": 440, "nearest_image_Å": 23.7}}}, "notes_on_the_results": {"notes_with_values_in_HSE06_unless_they_name_another_method": ["Te_Ge(+1) has a state whose carrier is too diffuse for this cell (32% of it is on the far half of the atoms), which isn't counted. As the cell gives it, it would be stable by up to 0.23 eV, so a level near that band may be missing."]}, "run_times": ["search of many r²SCAN relaxations, four at a time, in the small cell, 5 runs (64 atoms): 545 to 1,307 s each on 16 vCPUs (AMD EPYC).", "r²SCAN relaxation, in the main cell: 79 s on 32 vCPUs (AMD EPYC).", "r²SCAN relaxation, in the main cell, 5 runs: 6 to 11 s each on one H100.", "HSE06 band edges, in the primitive cell (2 atoms): 10 s on 32 vCPUs (AMD EPYC).", "r²SCAN band edges, in the primitive cell, 2 runs (2 atoms): 6 to 20 s each on 32 vCPUs (AMD EPYC).", "HSE06 relaxation, in the main cell, 3 runs: 16 to 44 s each on one H100.", "r²SCAN single point, in the main cell on 2×2×2 k-points: 239 s on 32 vCPUs (AMD EPYC).", "r²SCAN single point, in the main cell on 2×2×2 k-points, 4 runs: 10 to 20 s each on one H100.", "r²SCAN single point, in the main cell, 2 runs: 5 to 7 s each on one H100.", "r²SCAN relaxation, in the large cell, 3 runs: 14 to 34 s each on one H100."]}